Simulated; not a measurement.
{"formula": "Sr2MnZrO6", "space_group": "Fm-3m", "property": "effective masses", "method": {"name": "r²SCAN+U without spin–orbit coupling or phonons, as the bare bands' conductivity masses, averaged over each edge's carriers at 300 K", "program": "The DFT code and BoltzTraP2 26.3.1", "known_error": "We have no test on magnets, whose masses depend strongly on the functional and the U."}, "notes": ["The distance to the next band is the least at one k-point, among the states within 0.1 eV of the edge.", "The masses are averaged over magnetic domains.", "The moments are held in their order, which a real crystal may have lost at 300 K. Another order, even of nearly the same energy, can halve or double a heavy mass.", "These masses can depend strongly on the U, and with the same U two codes differed by a quarter in one of our tests. Real carriers in such a crystal may hop as small polarons, which are left out.", "The remaining notes are on the crystal's structure and ground state.", "In our tests on oxides, the gap in r²SCAN with a U missed measured ones by 0.5 eV on average, and was about as often too wide as too narrow.", "r²SCAN+U can choose the wrong magnetic order, or give one to a crystal that really has none."], "caution": "The crystal's structure or ground state is in some doubt; see the notes after the results.", "structure": {"cell": {"a": 7.919}, "sites": [["Sr", "8c", 0.25, 0.25, 0.25], ["Mn", "4a", 0, 0, 0], ["Zr", "4b", 0.5, 0.5, 0.5], ["O", "24e", 0.2393, 0, 0]], "relaxed_in": "r²SCAN+U (U = 1.7 eV on Mn)", "starting_structure": "a calculated one from the Materials Project"}, "values": {"electron_mass_mₑ": 0.55, "electron_density_of_states_mass_mₑ": 1.6, "effective_density_of_conduction_states_at_300_K_per_cm3": 4.9e+19, "distance_to_the_next_conduction_band_of_its_spin_eV": 0.1, "hole_mass_mₑ": 1.9, "hole_density_of_states_mass_mₑ": 4.0, "effective_density_of_valence_states_at_300_K_per_cm3": 2e+20, "distance_to_the_next_valence_band_of_its_spin_eV": 0.0}, "ground_state": {"method": "r²SCAN+U", "program": "dft", "energy_above_hull_meV_per_atom": 0, "magnetic_order": "antiferromagnetic"}, "notes_on_the_results": {"notes": ["The magnetic cell is twice as large as the crystal's primitive cell. That folds the bands, so the next band can be the same one, brought from another wavevector.", "The remaining notes are on the crystal's structure and ground state.", "In rougher runs, whose k-points may differ, another magnetic order has nearly the lowest one's energy, and a gap in r²SCAN+U that is about 0.5 eV wider."]}, "run_times": {"this_property": ["r²SCAN+U single point with band energies, 6 runs (20 atoms, 216 k-points, spin-polarised): from 19 s (bands at 32 k-points) to 2.0 min (bands at 320 k-points) on 16 vCPUs, summing to 5.1 min.", "BoltzTraP2, band interpolation and Boltzmann transport (20 atoms, 12 bands, 660 irreducible k-points): 14 s on 4 vCPUs (Intel Xeon).", "Together these used 83 vCPU-minutes."]}}